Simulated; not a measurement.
{"formula": "MgZn3W4O16", "space_group": "P2", "property": "relaxed structure and formation energy", "method": {"name": "r²SCAN", "program": "dft", "known_error": "On oxides and halides in our tests, it missed measured formation enthalpies by 0.07 eV per atom and volumes by 1% on average. Its competing phases and elements may have used any of our builds. Put on one zero, their energies agreed within 0.13 meV per atom in nine of ten, but about one magnetic run in fifty ended in another state."}, "notes": ["A learned potential took the relaxation's first steps, and DFT finished it. No distortion of lower symmetry was looked for, except any that an order of spins or orbitals brings, so the crystal may be unstable against one.", "The values with spin–orbit coupling rest on a further run, with no atom moved. All the others leave it out.", "The hull is built from a list of measured and predicted phases of these elements, in the same method. Most of those were relaxed by a learned potential and then loosely by DFT, which in a few left the potential's cell as it was.", "In our tests the cohesive energies of 22 transition metals missed by 0.4 eV per atom on average, and a compound carries its elements' errors in proportion.", "A label such as Zn1 counts that element's sites, in the structure's order.", "The formation energy is relative to hcp Mg, hcp Zn, bcc W and O₂ molecules.", "Our list of phases has no other structure of this formula, so none was compared.", "In a wide-gap oxide of Ti, V, Nb, Ta, Mo or W, the gap in r²SCAN is typically 0 to 15% below the measured edge of absorption, by our tests."], "caution": "Some of these results are doubtful; see the notes after them.", "values": {"formation_energy_eV_per_atom": -2.27, "energy_above_hull_meV_per_atom": 0, "cohesive_energy_eV_per_atom": 5.75, "band_gap_eV": 3.41, "density_g_per_cm3": 7.66, "volume_Å3_per_atom": 10.95, "magnetic_order": "none", "formation_energy_with_spin_orbit_eV_per_atom": -2.26, "band_gap_with_spin_orbit_eV": 3.4, "dimensions_of_bonding": 3, "is_polar": true, "nearest_neighbours_Å": {"W–O": 1.79, "Zn–O": 2.02, "Mg–O": 2.06}, "neighbours": {"Mg": "6 O (2 at 2.06, 2 at 2.07 and 2 at 2.15 Å) [MgO₆ octahedron, angles 79 to 103°]", "Zn1 and Zn2": "6 O at 2.02 to 2.21 Å [ZnO₆ octahedron, angles 77 to 106°]", "W1 and W2": "6 O (4 at 1.79 to 1.90 and 2 at 2.14 Å) [WO₆ octahedron, uneven bonds, angles 74 to 104°]", "W3": "6 O at 1.79 to 2.14 Å [WO₆ octahedron, uneven bonds, angles 74 to 103°]", "O1 and O5": "1 W at 1.79 Å, 1 Zn at 2.08 to 2.21 Å and 1 Mg at 2.06 to 2.15 Å", "O2": "2 W at 1.90 and 2.13 Å and 1 Mg at 2.07 Å", "O3, O6 and O7": "2 W (1 at 1.90 and 1 at 2.14 Å) and 1 Zn at 2.02 to 2.03 Å", "O4 and O8": "1 W at 1.79 Å and 2 Zn at 2.07 to 2.21 Å"}, "shortest_distances_of_other_pairs_Å": {"Mg–Zn": 3.17, "Zn–Zn": 3.2, "W–W": 3.22, "Zn–W": 3.47, "Mg–W": 3.48}, "lowest_mixture_of_other_formulas": [{"formula": "ZnWO4", "space_group": "P2/c", "share_of_atoms": 0.75, "formation_energy_eV_per_atom": -2.141, "structure_is_from": "the Materials Project"}, {"formula": "MgWO4", "space_group": "P2/c", "share_of_atoms": 0.25, "formation_energy_eV_per_atom": -2.655, "structure_is_from": "the Materials Project"}], "energy_above_that_mixture_meV_per_atom": 0}, "structure": {"cell": {"a": 6.757, "b": 5.714, "c": 6.815, "beta": 92.84}, "sites": [["Mg", "1a", 0, 0.0008, 0], ["Zn", "1d", 0.5, 0.0108, 0.5], ["Zn", "2e", 0.2513, 0.6512, 0.7499], ["W", "1b", 0, 0.1482, 0.5], ["W", "1c", 0.5, 0.1477, 0], ["W", "2e", 0.2488, 0.5138, 0.2502], ["O", "2e", 0.0456, 0.7092, 0.1969], ["O", "2e", 0.0491, 0.2247, 0.2353], ["O", "2e", 0.2012, 0.4382, 0.5156], ["O", "2e", 0.2047, 0.9552, 0.5519], ["O", "2e", 0.2957, 0.9554, 0.9484], ["O", "2e", 0.2981, 0.4375, 0.985], ["O", "2e", 0.4517, 0.2255, 0.2651], ["O", "2e", 0.4536, 0.7066, 0.3018]], "relaxed_in": "r²SCAN", "before_relaxation": {"source": "a guess, made by putting other elements into another crystal's structure, and relaxing or resizing it with learned potentials", "space_group": "P2", "cell": {"a": 6.743, "b": 5.711, "c": 6.837, "beta": 92.97}, "sites": [["Mg", "1a", 0, 0, 0], ["Zn", "1d", 0.5, 0.0105, 0.5], ["Zn", "2e", 0.2515, 0.6514, 0.7491], ["W", "1b", 0, 0.1492, 0.5], ["W", "1c", 0.5, 0.1477, 0], ["W", "2e", 0.2486, 0.5135, 0.2493], ["O", "2e", 0.045, 0.7091, 0.1962], ["O", "2e", 0.0486, 0.2248, 0.2354], ["O", "2e", 0.2013, 0.4391, 0.5147], ["O", "2e", 0.205, 0.956, 0.5525], ["O", "2e", 0.2957, 0.9548, 0.9472], ["O", "2e", 0.2984, 0.4382, 0.9849], ["O", "2e", 0.4514, 0.2248, 0.2645], ["O", "2e", 0.4536, 0.7065, 0.3027]]}}, "notes_on_the_results": {"notes": ["Through its 6 O, Mg shares edges with 2 Zn, and corners with 8 W. Through its 6 O, Zn1 shares edges with 2 Zn, and corners with 8 W. Through its 6 O, Zn2 shares edges with 1 Mg and 1 Zn, and corners with 8 W. Through its 6 O, each W shares edges with 2 W, and corners with 2 Mg and 6 Zn.", "The relaxed crystal is itself among the listed phases, one built by analogy with a form of CuZn₃W₄O₁₆.", "No moments survive from a start with parallel spins.", "Whether the band gap is direct is left open, since the calculated cell is nearly 2 copies of a smaller one, whose bands it folds together."]}, "run_times": {"relaxation_and_ground_state": ["The learned potential PET-MAD, first guess at the structure, which DFT may not use (24 atoms): 13 s on 4 vCPUs (Intel Xeon).", "r²SCAN single point, 2 runs (24 atoms): 15 s (24 k-points) and 34 s (36 k-points, spin-polarised) on 4 vCPUs (AMD EPYC).", "r²SCAN single point (24 atoms, 144 k-points): 16 s on 16 vCPUs (AMD EPYC).", "r²SCAN relaxation (24 atoms, 36 k-points, 5 steps): 13 s on 16 vCPUs (AMD EPYC).", "r²SCAN single point with band energies, 2 runs (24 atoms, 36 k-points): 17 s (bands at 44 k-points) and 22 s (bands at 85 k-points) on 16 vCPUs (AMD EPYC).", "r²SCAN+SOC single point with band energies (24 atoms, 24 k-points, bands at 14 k-points): 23 s on 16 vCPUs (AMD EPYC).", "Together these used 28 vCPU-minutes."]}}